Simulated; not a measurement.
{"formula": "TlCdSnCl5", "space_group": "C2/c", "property": "Mössbauer parameters", "of": {"nucleus": "119Sn"}, "method": {"name": "r²SCAN+rVV10", "program": "dft", "known_error": "In our tests its isomer shifts missed 27 measured ones by 0.12 mm/s on average, and its splittings were typically a quarter off, and too large for tin(II)."}, "notes": ["The parameters are for atoms at rest. Velocities are for the γ ray of 23.87 keV. The splitting has the sign of eQVzz, for the excited level's tabulated quadrupole moment Q of −132 mb (Stone, IAEA, INDC(NDS)-0833, 2021).", "The isomer shift is against CaSnO₃ or SnO₂, from the density at the nucleus by a straight line that is fitted to the measured shifts of 27 sites. How well it ranks similar crystals hasn't been tested.", "Spin–orbit coupling is left out, which can move the gradients at and beside Tl and Sn. In our tests it moved some heavy elements' by next to nothing, and Bi's in Bi₂Se₃ by over half.", "The remaining notes are on the crystal's structure and ground state.", "Without spin–orbit coupling, the gap in r²SCAN+rVV10 of a halide of Tl or Pb is typically about 10% too narrow.", "With spin–orbit coupling a gap in r²SCAN+rVV10 is usually too narrow, so it needn't be nearer the real one than the gap without."], "structure": {"cell": {"a": 8.916, "b": 12.307, "c": 9.693, "beta": 111.96}, "sites": [["Tl", "4e", 0, 0.3507, 0.25], ["Cd", "4e", 0, 0.6779, 0.25], ["Sn", "4a", 0, 0, 0], ["Cl", "4e", 0, 0.1032, 0.25], ["Cl", "8f", 0.1308, 0.2085, 0.617], ["Cl", "8f", 0.1784, 0.4324, 0.9633]], "relaxed_in": "r²SCAN+rVV10", "starting_structure": "a calculated one from the Alexandria database"}, "values": {"sites": {"Sn": {"isomer_shift_mm_per_s": 4.37, "quadrupole_splitting_mm_per_s": 0.62, "Vzz_1e21_V_per_m2": -7.45, "asymmetry": 0.08, "Vzz_axis": "towards a neighbouring Cl"}}}, "ground_state": {"method": "r²SCAN+rVV10", "program": "dft", "energy_above_hull_meV_per_atom": 99, "magnetic_order": "none"}, "notes_on_the_results": {"notes": ["By Löwdin's projections, Sn's valence shell holds 1.95 s and 1.29 p electrons, of which the p orbital along the axis of Vzz holds 0.47 electrons, and the two across it 0.41 each on average. These counts move charge from anions to cations, so they compare only between sites with like neighbours, and to about 0.03 electron. In our tests an imbalance of under 0.2 electron followed the gradient poorly. In a few test crystals an s electron was worth about +3.6 mm/s of shift, and a p electron −0.4."]}, "run_times": {"this_property": ["r²SCAN+rVV10 single point with electric field gradients (16 atoms, 84 k-points): 17 s on 16 vCPUs (Intel Xeon).", "r²SCAN+rVV10 single point (16 atoms, 84 k-points): 32 s on 16 vCPUs (Intel Xeon).", "Together these used 13 vCPU-minutes."]}}